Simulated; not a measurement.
{"formula": "Pr2CBr", "space_group": "P6_3/mmc", "property": "orbital make-up of the electronic states", "method": {"name": "r²SCAN, with Löwdin's projections of the states", "program": "our DFT code", "known_error": "In our tests on 61 crystals, our DFT code and VASP agreed within 0.05 eV on a centre and 1 point on a share nine times in ten, but another choice of orbitals often changes a share by 10 to 60% of itself, and typically moves a centre by 0.1 eV, or by 0.3 for an early metal's d and 0.7 for a metal's p."}, "notes": ["Our DFT code projects the states on free atoms' orbitals, made orthogonal by Löwdin's method, and our own script averages over energy, so counts and shares are approximate.", "A shell's centre is the mean energy of the middle 80% of its filled states, over all its element's atoms, and its marks are the means around their 10% and 90% points. Its count includes its share of the bonds, so a formally empty shell has one too.", "Energies are from the Fermi level, and states are counted down to −17 eV. A shell may have gaps between its marks, so its centre is a mean and needn't be a level. Weight in a distant band can pull a mark far out, and the centre too.", "Densities of states are of both spins, and are converged to about 5%, except beside narrow peaks and in dips. Those at the Fermi level are averaged over about 0.1 eV, so beside a steep edge they take in its tail.", "The rest of the states lies in shells that aren't named, such as most elements' outer s, or in no orbital, as between the atoms. Most metals' empty p shells aren't projected on, so their neighbours' counts and shares take in part of that weight.", "The d shell of Pr is wide enough to take in part of the neighbours' states, so its weight in the filled states and at the Fermi level can be too high.", "These states are calculated without spin–orbit coupling, which would split Br 4p.", "The remaining notes are on the crystal's structure and ground state.", "Pr is calculated as trivalent, with its 4f electrons held in the core, so their moment and levels are left out. Its PAW file is pslibrary's, regenerated with an added f projector that was set by agreement with VASP."], "values": {"filled_shells": {"Pr 5d": {"electrons_per_atom": 2.0, "centre_eV": -2.34, "lower_mark_eV": -7.8, "upper_mark_eV": -0.3}, "C 2p": {"electrons_per_atom": 3.2, "centre_eV": -1.82, "lower_mark_eV": -2.5, "upper_mark_eV": -1.4}, "Br 4p": {"electrons_per_atom": 5.3, "centre_eV": -5.88, "lower_mark_eV": -6.6, "upper_mark_eV": -4.9}}, "states_at_the_fermi_level_per_eV_per_atom": 0.4, "mean_states_per_eV_per_atom_in_ranges_from_the_fermi_level": {"−1.5 to 0 eV": 0.34, "−0.3 to 0 eV": 0.35, "0 to 0.3 eV": 0.43, "0 to 1.5 eV": 0.37}, "shares_at_the_fermi_level_percent": {"Pr 5d": 92, "C 2p": 3, "Br 4p": 2, "the rest": 3}, "states_at_the_fermi_level_per_eV_per_atom_of_its_element": {"Pr 5d": 0.73, "C 2p": 0.055, "Br 4p": 0.025}}, "structure": {"cell": {"a": 3.849, "c": 15.007}, "sites": [["Pr", "4f", "1/3", "2/3", 0.5923], ["C", "2a", 0, 0, 0], ["Br", "2c", "1/3", "2/3", 0.25]], "relaxed_in": "r²SCAN", "starting_structure": "a calculated one from the Materials Project"}, "ground_state": {"method": "r²SCAN", "program": "our DFT code", "energy_above_hull_meV_per_atom": 0, "magnetic_order_without_4f_moments": "none"}, "notes_on_the_results": {"notes": ["Within 1.5 eV of the Fermi level the density of states, per eV and atom and averaged over about 0.1 eV, is highest (1.81) at the lower end of that range. Unaveraged, it is under 0.002, as in a gap or a very light band, from about −1.31 to −0.96 eV."]}, "run_times": {"this_property": ["Our DFT code, r²SCAN single point with density of states (8 atoms, 363 k-points, 2,000-point k-mesh for the density of states): 10 s on 16 vCPUs (AMD EPYC)."]}}